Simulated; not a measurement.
{"formula": "CaMgVF6", "space_group": "P-31c", "property": "electric field gradients and quadrupole couplings", "method": {"name": "r²SCAN+U (U = 1 eV on V)", "program": "dft", "known_error": "In our tests on 74 crystals, none a known magnet or with a U, 83 quadrupole couplings lay typically 10% from the measured ones, but small ones can be far off, and in four salts with nearly degenerate d orbitals Fe's Mössbauer splittings were mostly 1.6 to 3 times too large."}, "notes": ["The gradients are for atoms at rest. Vzz is the tensor's principal value of largest size. A coupling is the size of eQVzz/h, for the isotope's tabulated quadrupole moment Q (Stone, IAEA, INDC(NDS)-0833, 2021).", "The gradients are those of the magnetic state, whose order, uneven filling of the orbitals or slight distortion can give a site a gradient or an asymmetry that the structure's symmetry forbids. Where it makes a site's atoms differ, the largest is given. An NQR line leaves out the hyperfine field of that order, which would split it.", "The remaining notes are on the crystal's structure and ground state.", "In our tests on five chlorides and bromides, the gap in r²SCAN with a U was up to 1.5 eV too narrow. We have tested no fluoride, whose gap may be several eV too narrow.", "r²SCAN+U can choose the wrong magnetic order, or give one to a crystal that really has none."], "caution": "The crystal's structure or ground state is in some doubt; see the notes after the results.", "values": {"sites": {"Ca": {"Vzz_1e21_V_per_m2": -0.25, "asymmetry": 0.0, "isotope": "43Ca", "quadrupole_coupling_size_MHz": 0.243, "highest_NQR_line_MHz": 0.052}, "Mg": {"Vzz_1e21_V_per_m2": 0.38, "asymmetry": 0.0, "isotope": "25Mg", "quadrupole_coupling_size_MHz": 1.84, "highest_NQR_line_MHz": 0.552}, "V": {"Vzz_1e21_V_per_m2": 0.83, "asymmetry": 0.0, "Vzz_axis": "along c", "isotope": "51V", "quadrupole_coupling_size_MHz": 1.05, "highest_NQR_line_MHz": 0.224}, "F": {"Vzz_1e21_V_per_m2": -4.43, "asymmetry": 0.45}}}, "structure": {"cell": {"a": 5.296, "c": 9.635}, "sites": [["Ca", "2b", 0, 0, 0], ["Mg", "2c", "1/3", "2/3", 0.25], ["V", "2d", "2/3", "1/3", 0.25], ["F", "12i", 0.0139, 0.3563, 0.1379]], "relaxed_in": "r²SCAN+U (U = 1 eV on V)", "starting_structure": "a calculated one from the Alexandria database"}, "ground_state": {"method": "r²SCAN+U", "program": "dft", "energy_above_hull_meV_per_atom": 31, "magnetic_order": "ferromagnetic", "kind_of_order_is_decided_in_this_method": false}, "notes_on_the_results": {"notes": ["By Löwdin's projections, V's d orbitals hold 3.50 electrons, and dxy + dx²−y² − (dxz + dyz)/2 − dz² is −0.07, with z along the axis of Vzz. These counts move charge from anions to cations, so they compare only between sites with like neighbours, and to about 0.03 electron. A positive imbalance makes Vzz more positive, but uneven p orbitals, which aren't counted, often outweigh it.", "The remaining notes are on the crystal's structure and ground state.", "The magnetic order is undecided, since the lowest states are too close to rank with confidence.", "The gap depends on the order: in r²SCAN+U and on the same k-points, another state, with opposed spins and no net moment, has a gap that is 0.13 eV wider."]}, "run_times": {"this_property": ["r²SCAN+U single point with electric field gradients (18 atoms, 196 k-points, spin-polarised): 15 s on 16 vCPUs (AMD EPYC).", "r²SCAN+U single point (18 atoms, 196 k-points, spin-polarised): 18 s on 16 vCPUs (AMD EPYC).", "Together these used 8.8 vCPU-minutes."]}}